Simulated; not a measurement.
{"formula": "WSi2", "space_group": "P6_222", "property": "spin–orbit splittings at the band edges", "method": {"name": "r²SCAN with spin–orbit coupling", "program": "dft", "known_error": "In our tests on 11 semiconductors with no atom heavier than tellurium, r²SCAN's split-off energies were typically 5% under the measured ones (in Carrier and Wei, arXiv:cond-mat/0403409), while its gaps are usually too narrow, and its spin splittings have had only one test against measurement (Sakano et al., arXiv:1205.3005)."}, "notes": ["The bands, and so the gap, were made self-consistent with spin–orbit coupling, with no atom moved.", "Coordinates of k are in the reciprocal axes of the conventional cell.", "The remaining notes are on the crystal's structure and ground state.", "A real form can lie above another if it is made at high pressure or temperature. DFT can also misrank two forms, as r²SCAN puts rutile above anatase, and hcp Co above bcc.", "In an intermetallic compound, boride, carbide or silicide of a transition metal, the gap in r²SCAN can be too wide as well as too narrow."], "caution": "Some of these results are doubtful; see the notes after them.", "values": {"r²SCAN_gap_without_the_coupling_eV": 0.13, "r²SCAN_gap_with_the_coupling_eV": 0.1, "valence_top_at": "near k = (0.49, 0, 0.5)", "conduction_bottom_at": "near k = (0.49, 0.01, 0)", "valence_spin_splitting_meV": 2, "valence_spin_splitting_coefficient_α_eV_Å": 0.13, "conduction_spin_splitting_meV": 16, "conduction_spin_splitting_coefficient_α_eV_Å": 0.44}, "measured": ["Measured on WSi2 (hexagonal, P6222): band gap 0.4 eV (film, thermal gap from intrinsic region above 800 K, metastable phase, sheet resistivity vs temperature).", "Measured on WSi2 (hexagonal, P6222): band gap 0.4 eV (film, from temperature dependence of resistivity, resistivity versus temperature)."], "structure": {"cell": {"a": 4.579, "c": 6.609}, "sites": [["W", "3c", 0.5, 0, 0], ["Si", "6i", 0.1636, 0.3272, 0]], "relaxed_in": "r²SCAN", "starting_structure": "a calculated one from the Materials Project"}, "ground_state": {"method": "r²SCAN", "program": "dft", "energy_above_hull_meV_per_atom": 72, "magnetic_order": "none"}, "notes_on_the_results": {"notes": ["r²SCAN's gap with the coupling, 0.10 eV, is well under HSE06's with spin–orbit coupling, 0.40, which can make the spin splittings many times too large.", "Without the coupling, neither edge is a threefold level that lies clear of the other bands, so no split-off energy is given.", "Spins at the valence edge: the band's two branches lie 2.2 meV apart. The edge lies 0.008 Å⁻¹ from L, where time reversal makes them meet, and under 1 meV higher than the band there. Near L they part by 2αk, with a linear coefficient α of 0.13 eV Å along [2 1 0] and 0.05 across it. The spins point towards the point or away from it, in a radial pattern. Their component along any one axis makes up at most 81% of their squared length, with each direction of k weighted by its splitting squared. The points that are equivalent to it, or nearly, have other axes, and over them all the share is 47%.", "Spins at the conduction edge: the band's two branches lie 16 meV apart. The edge lies 0.018 Å⁻¹ from M, where time reversal makes them meet, and 4.0 meV lower than the band there. Near M they part by 2αk, with a linear coefficient α of 0.44 eV Å along [0 1 0], 0.31 along [2 1 0], and 0.12 at right angles to both. The spins point towards the point or away from it, in a radial pattern, one way where k lies along [0 1 0] and the other way where it lies across that. Their component along any one axis makes up at most 64% of their squared length, with each direction of k weighted by its splitting squared. The points that are equivalent to it, or nearly, have other axes, and over them all the share is 48%.", "The remaining notes are on the crystal's structure and ground state.", "The crystal lies 72 meV per atom above another structure of this formula, a measured one (COD 1532195) in space group I4/mmm."]}, "run_times": {"this_property": ["r²SCAN+SOC single point with band energies (9 atoms, 144 k-points, with a search for the band edges): 67 s on 16 vCPUs (Intel Xeon)."]}}